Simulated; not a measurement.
{"formula": "CuMg2V2O8", "space_group": "P2_1/c", "property": "lattice thermal conductivity", "of": {"temperature_K": 600}, "method": {"name": "the phonons' Boltzmann equation with three-phonon, four-phonon and isotope scattering but none by spins, and wave-like tunnelling between branches, on forces from r²SCAN", "program": "The DFT code, phono3py 4.13 and FourPhonon 1.3, with our own scripts for the force constants", "known_error": "In our test of r²SCAN near 300 K on 44 crystals that are bonded in three dimensions, it lay typically 13% above single crystals' measured values and 50% above polycrystals', and one in ten was off by a factor of 2. None of those was a metal or a magnet, or held hydrogen."}, "notes": ["The crystal is taken as perfectly ordered, and any mixing of its elements on one kind of site, as in a solid solution, would usually lower the conductivity, and greatly if their masses differ widely.", "The conductivity is a mean over directions, for the perfect lattice as it is at 0 K, whether or not that survives to this temperature.", "The force constants were fitted to the forces in 70 randomly displaced supercells, with Born charges found by perturbation theory with PBEsol+U, on the crystal as relaxed in that, with a U of 7 eV on Cu and 2.4 eV on V.", "The forces are those of the ferromagnetic state that was calculated, at 0 K. Heat that the spins carry is left out, and so is their scattering of phonons. That scattering would lower the lattice's part, above all where the spins are disordered. In our test at 300 K, MnF₂, MnO and MnTe, and NiO and Fe₂O₃ with a U, came out at 0.7 to 1.4 times their measured conductivities, but Cr₂O₃ at 3.4 times.", "The strongest bonds set the cubic forces' share, which says little of a loosely held atom.", "The carriers' medians are weighted by the heat that each mode carries, and that of the free path needn't be the product of the other two. These medians follow whichever modes still carry the heat, so more scattering can raise them.", "Branches are counted from the lowest at each wavevector.", "The phonons' mesh has 245 wavevectors, and a listed mode's share of the heat is that of all its equivalent wavevectors together. The modes nearest Γ also stand for the longer waves that the mesh misses, so their shares, and those of the lowest frequencies, depend on the mesh.", "Tunnelling between branches is in the conductivity, and is left out of the shares of the heat and of the medians.", "The grains' walls are taken to scatter every phonon. The values by axis within one grain have the bulk crystal's tunnelling.", "The heat capacity and the diffusivity too are the vibrations' alone.", "Wavevectors q are in the reciprocal axes of the conventional cell.", "The remaining notes are on the crystal's structure and ground state.", "r²SCAN can choose the wrong magnetic order, or give one to a crystal that really has none."], "caution": "The crystal's structure or ground state is in some doubt; see the notes after the results.", "values": {"conductivity_W_per_m_K": 3.5, "conductivity_by_axis_W_per_m_K": {"a": 3.8, "b": 3.9, "c": 3.2}, "principal_conductivities_W_per_m_K": [2.9, 3.9, 3.9], "isotopically_pure_conductivity_W_per_m_K": 3.6, "conductivity_in_100_nm_grains_W_per_m_K": 2.8, "conductivity_by_axis_within_one_100_nm_grain_W_per_m_K": {"a": 3.1, "b": 3.1, "c": 2.6}, "frequency_below_which_heat_is_carried_in_100_nm_grains_cm-1": {"50%": 82, "90%": 286}, "percent_of_heat_by_the_lowest_three_branches_in_100_nm_grains": 65, "lattice_thermal_diffusivity_mm2_per_s": 1.0, "isochoric_heat_capacity_MJ_per_m3_K": 3.4, "heat_carriers": {"median_free_path_nm": 23, "median_speed_km_per_s": 3.7, "median_lifetime_ps": 4.8, "percent_of_heat_capacity_that_carries_half_the_heat": 0.43}, "frequency_below_which_heat_is_carried_cm-1": {"50%": 69, "90%": 242}, "percent_of_heat_by_frequency_cm-1": {"0 to 50": 31, "50 to 100": 40, "100 to 150": 10, "150 to 200": 6, "200 to 250": 4, "250 to 300": 2, "300 to 350": 1, "350 to 400": 2, "over 400": 4}, "percent_of_heat_by_branch": {"1": 21, "2": 32, "3": 20, "4": 3, "5": 2, "6": 1, "7 to 78": 22}, "modes_that_carry_the_most_heat": [{"branch": 2, "at": "q = (0, 1/5, 0)", "equivalent_wavevectors": 2, "frequency_cm-1": 35, "speed_km_per_s": 4.2, "lifetime_ps": 28, "percent_of_heat": 3.9}, {"branch": 2, "at": "q = (1/7, 0, 0)", "equivalent_wavevectors": 2, "frequency_cm-1": 32, "speed_km_per_s": 3.8, "lifetime_ps": 36, "percent_of_heat": 3.9}, {"branch": 1, "at": "q = (0, 1/5, 0)", "equivalent_wavevectors": 2, "frequency_cm-1": 31, "speed_km_per_s": 3.7, "lifetime_ps": 31, "percent_of_heat": 3.5}, {"branch": 2, "at": "q = (1/7, 0, −1/7)", "equivalent_wavevectors": 2, "frequency_cm-1": 38, "speed_km_per_s": 4.1, "lifetime_ps": 23, "percent_of_heat": 3.0}, {"branch": 3, "at": "q = (1/7, 1/5, 0)", "equivalent_wavevectors": 4, "frequency_cm-1": 82, "speed_km_per_s": 6.3, "lifetime_ps": 5.7, "percent_of_heat": 3.0}, {"branch": 3, "at": "q = (1/7, 0, 0)", "equivalent_wavevectors": 2, "frequency_cm-1": 59, "speed_km_per_s": 6.6, "lifetime_ps": 8.9, "percent_of_heat": 2.9}, {"branch": 3, "at": "q = (0, 1/5, 0)", "equivalent_wavevectors": 2, "frequency_cm-1": 60, "speed_km_per_s": 7.1, "lifetime_ps": 7.1, "percent_of_heat": 2.9}, {"branch": 2, "at": "q = (0, 1/5, 1/7)", "equivalent_wavevectors": 4, "frequency_cm-1": 49, "speed_km_per_s": 3.9, "lifetime_ps": 14, "percent_of_heat": 2.7}], "heat_capacity_weighted_anharmonic_linewidth_percent_of_frequency": 3.7, "cubic_forces_at_classical_thermal_displacements_percent_of_harmonic": 22, "four_phonon_percent_of_heat_carrying_phonons_scattering": 12, "tunnelling_percent_of_conductivity": 21}, "structure": {"cell": {"a": 6.388, "b": 8.12, "c": 6.162, "beta": 115.99}, "sites": [["Cu", "2a", 0, 0, 0], ["Mg", "4e", 0.2709, 0.2492, 0.3836], ["V", "4e", 0.2425, 0.6248, 0.1375], ["O", "4e", 0.0059, 0.2385, 0.0019], ["O", "4e", 0.225, 0.5025, 0.3571], ["O", "4e", 0.2461, 0.5029, 0.923], ["O", "4e", 0.4999, 0.2295, 0.2402]], "relaxed_in": "r²SCAN", "starting_structure": "a calculated one from the Materials Project"}, "ground_state": {"method": "r²SCAN", "program": "dft", "energy_above_hull_meV_per_atom": 8, "magnetic_order": "ferromagnetic", "kind_of_order_is_decided_in_this_method": false}, "notes_on_the_results": {"notes": ["The direction of the lowest principal value lies 9° from the normal to a and b.", "The conductivity would be 12% higher without four-phonon scattering, and unchanged in the relaxation-time approximation.", "Our own correction for the longest sound waves, which phono3py's mesh samples poorly, gives 15% of the conductivity.", "Tunnelling isn't calculated again for the mean values without four-phonon scattering, with one isotope of each element and in grains, but is held at 0.75 W/(m K).", "By the fitted force constants, the lowest optical mode at Γ is 116 cm⁻¹, with 95% of its kinetic energy on Cu; and the lowest mode of the waves that double the cell, at q = (0, 1/2, 0), is 74 cm⁻¹, with 32% of its kinetic energy on O, 30% on Cu, 25% on V and 13% on Mg.", "A separate calculation of its harmonic spectrum, by frozen waves, found no imaginary mode at its own wavevectors.", "The remaining notes are on the crystal's structure and ground state.", "The magnetic order is undecided, since the lowest states are too close to rank with confidence.", "Without a U, the gap in r²SCAN of a compound with moments on an open d shell can be several times too narrow."]}, "run_times": {"this_property": ["Drawing of randomly displaced supercells: 3 s on 4 vCPUs (Intel Xeon).", "r²SCAN single point, 74 runs (spin-polarised): from 25 s (78 atoms, 6 k-points) to 3.5 min (130 atoms, 18 k-points) on 16 vCPUs, summing to 94 min.", "PBEsol+U single point, 2 runs (26 atoms, 45 k-points, spin-polarised): 22 to 25 s each on 4 vCPUs (AMD EPYC).", "PBEsol+U single point (26 atoms, 144 k-points, spin-polarised): 21 s on 16 vCPUs (AMD EPYC).", "PBEsol+U search for the lowest filling of the orbitals (26 atoms, 12 k-points, spin-polarised, light settings): 32 s on 4 vCPUs (AMD EPYC).", "PBEsol+U relaxation (26 atoms, 45 k-points, spin-polarised, 6 steps): 20 s on 16 vCPUs (AMD EPYC).", "PBEsol+U single point with band energies, 3 runs (26 atoms, 144 k-points, spin-polarised): from 22 s (bands at 20 k-points) to 41 s (bands at 88 k-points) on 16 vCPUs (AMD EPYC), summing to 88 s.", "PBEsol+U DFPT permittivity and Born charges with their ground state (26 atoms, 60 k-points, 96-point k-mesh for the field's response in a reduced basis, spin-polarised): 5.2 min on 16 vCPUs (AMD EPYC).", "phono3py and FourPhonon, phonon Boltzmann transport with three-phonon scattering and randomly sampled four-phonon processes, after a fit of force constants to given forces (26 atoms, 245 three-phonon q-points): 7.8 min on 16 vCPUs (AMD EPYC).", "Together these used 29 vCPU-hours."]}}